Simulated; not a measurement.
{"material": "amorphous SiO₂/largely crystalline HfO₂ with an oxide layer of 75% Te and 25% Zr", "family": "dipole layers between amorphous silica and largely crystalline hafnia", "design": {"dopant": "Te", "codopant": "Zr", "share": 25}, "added_cations_1e14_per_cm2": {"Te": 5.44, "Zr": 1.81}, "method": "Learned potentials made this structure. NEP89 quenched the two films, and PET-MAD relaxed them, and then, with every mass set to 25 u, melted the middle of the stack at 5000 K, held it at 3200 K for 4.5 ps, cooled it to 1400 K in 9 ps and then to 100 K, and relaxed it. r²SCAN at 500 eV (PAW, Γ point, dipole correction) then relaxed it for up to 12 steps, towards 0.12 eV/Å. Atoms tagged 0 stayed where the potentials put them, and those tagged 2 moved as one body. The undoped stacks' and crystalline oxides' values were calculated beforehand in the DFT code, with the same PAW files. A threshold shift is the vacuum step of a blank, which is the same stack with a layer of HfO₂, less this stack's.", "check_against_measurements": "This method missed its check: for six elements, differences between mean shifts were 0.32 V off, where 0.25 was allowed and predicting no change gives 0.44. That supports a large change's direction, and not its size. The other quantities are unchecked. No measured shift was compared for Te. No measured shift was compared for Zr.", "limits": "There is no silicon channel, gate metal or fixed charge, and the layer was put at the interface by hand. The potentials have no explicit long-range electrostatics. PET-MAD's energies favour large dipoles more than r²SCAN's do, so it probably exaggerates differences between layers. The slab's free faces can set its gap. The melt's height is fixed by an assumed volume for each oxide, which the added thickness mostly repeats.", "note": "This is one small glass. Its step scatters from glass to glass by 0.6 to 1.2 V, depending on the layer, so only the mean of many is a prediction. A state's shares are as the DFT code divides it among the atoms, and another division would give other shares.", "zero_of_the_shifts": "The blank only adds HfO₂ to HfO₂, which should shift nothing, yet its vacuum step lies 0.26 ± 0.05 V from that of the stack with no layer, for an unknown cause. So the zero of these shifts is unsure by about that much, and those from the blank were mostly more negative than the measured ones.", "threshold_shift_of_all_cells_V": {"mean": -0.697, "standard_error": 0.067, "cells": 126, "mean_from_the_stack_with_no_layer": -0.439}, "r2SCAN": {"vacuum_step_hafnia_less_silica_eV": -1.226, "slab_gap_eV": 3.415, "highest_filled_state_shares": {"Si": 0.0, "O": 0.93, "Hf": 0.05, "Zr": 0.0, "Te": 0.01}, "lowest_empty_state_shares": {"Si": 0.0, "O": 0.4, "Hf": 0.6, "Zr": 0.0, "Te": 0.0}, "threshold_shift_V": 0.066, "largest_force_left_eV_per_angstrom": 0.112, "dopants": {"Te": {"effective_coordination_number": 3.73, "oxygen_bond_angstrom": 1.954, "share_of_its_oxygens_on_Si": 0.29, "share_of_its_oxygens_on_Hf": 0.62}, "Zr": {"effective_coordination_number": 5.28, "oxygen_bond_angstrom": 2.082, "share_of_its_oxygens_on_Si": 0.27, "share_of_its_oxygens_on_Hf": 0.82}}, "Si_O_Si_bridges": 42, "oxygens_on_one_Si": 12, "O_O_bonds": 0}, "structure_from_the_learned_potentials": {"cell_angstrom": [10.5, 10.5, 30.0], "elements": "Si Si O O Si O Si O Si Si O O O O O O Si O O Si O O Si O O O O O Si O O O O Si O O Si Si O O Si O Si Si O O Si Si O O O O O O Si O O O O O O O Si O O Si O Si Si O O Si O O O O O O Hf O Hf O O O Hf O O O O O O O Hf O O Hf O O O Hf O Hf Hf Hf Hf O Hf O Hf Hf O Hf O O O O O Hf O O Hf Hf O O Hf Hf O O O O O O O O O Hf Hf O O O Hf O Hf Hf Zr O O Zr Te O O O O Te O O Te O O O O Te O O O Te O Te", "tags": "010100001110000111011110010011111110011000011100010101100011100111101110222111122111211111221222111121221221211221212112212121111211122211211112111111111111111111111111", "positions_angstrom": [[4.026, 0.804, 6.129], [8.291, 3.928, 11.554], [7.85, 9.579, 5.283], [6.772, 7.269, 9.905], [6.425, 9.243, 6.041], [7.815, 1.216, 8.497], [9.622, 6.257, 5.958], [5.628, 2.714, 8.777], [4.42, 6.653, 12.4], [1.758, 3.232, 10.158], [1.418, 4.354, 13.67], [0.784, 2.546, 5.438], [5.471, 4.987, 5.49], [0.204, 5.222, 5.258], [9.85, 6.064, 7.577], [4.277, 7.118, 8.866], [6.977, 2.141, 9.56], [1.974, 10.041, 9.613], [6.724, 6.075, 7.55], [5.807, 6.444, 8.903], [9.607, 3.495, 12.388], [3.318, 3.759, 10.034], [0.595, 3.114, 12.987], [9.876, 7.841, 5.612], [8.093, 5.905, 5.449], [0.609, 8.434, 15.374], [2.8, 4.302, 5.378], [1.184, 4.244, 7.451], [7.295, 6.75, 11.358], [6.374, 1.351, 10.899], [1.731, 6.276, 8.882], [1.893, 2.007, 9.148], [6.88, 3.678, 12.307], [4.604, 3.924, 9.074], [5.603, 5.034, 9.675], [3.598, 0.368, 7.663], [8.024, 10.09, 8.407], [2.941, 6.811, 9.845], [6.046, 6.381, 12.32], [4.524, 2.376, 5.973], [1.084, 0.961, 5.742], [5.212, 10.276, 5.657], [9.383, 9.387, 5.853], [8.88, 9.401, 11.39], [0.582, 1.926, 14.073], [1.474, 2.714, 11.651], [1.238, 4.073, 5.839], [2.177, 0.593, 8.452], [4.113, 4.438, 7.63], [4.426, 8.275, 12.199], [6.049, 7.687, 5.642], [3.619, 6.035, 11.118], [2.629, 0.649, 5.261], [8.276, 9.657, 9.931], [0.583, 7.57, 16.756], [6.734, 9.429, 7.643], [9.28, 9.691, 7.458], [1.032, 0.646, 7.329], [8.096, 3.191, 10.095], [0.496, 4.278, 9.797], [2.092, 7.874, 10.725], [10.432, 10.447, 5.16], [4.257, 4.004, 6.073], [8.517, 10.457, 12.574], [8.348, 5.529, 11.267], [1.603, 9.357, 11.015], [0.002, 9.388, 11.294], [0.467, 5.274, 8.471], [3.833, 9.529, 13.017], [8.268, 7.969, 11.886], [2.399, 9.935, 12.311], [6.55, 6.152, 5.956], [5.513, 9.854, 24.028], [7.979, 8.434, 22.685], [2.964, 9.977, 24.141], [6.501, 3.045, 20.285], [1.163, 10.025, 20.308], [1.33, 2.921, 20.307], [8.73, 5.241, 16.256], [10.487, 10.005, 24.184], [9.815, 1.431, 23.831], [4.265, 6.791, 16.747], [0.209, 8.299, 22.095], [9.267, 3.11, 20.234], [9.582, 4.768, 23.698], [0.915, 8.541, 18.044], [9.087, 0.618, 15.415], [3.994, 10.192, 20.201], [3.822, 1.443, 18.411], [0.294, 4.838, 22.056], [3.075, 6.635, 24.069], [8.003, 4.582, 22.514], [5.129, 1.45, 20.04], [0.579, 3.094, 23.978], [8.448, 6.46, 24.159], [6.735, 10.039, 22.458], [6.478, 10.036, 20.329], [3.896, 3.062, 20.352], [5.462, 5.02, 22.1], [5.628, 4.853, 16.688], [5.543, 1.378, 22.222], [4.972, 8.325, 19.989], [4.218, 8.317, 23.58], [1.908, 3.09, 22.452], [2.825, 6.319, 18.508], [2.731, 8.344, 22.165], [1.62, 10.04, 22.535], [9.311, 1.792, 18.002], [4.27, 1.131, 23.832], [10.426, 1.455, 19.801], [1.432, 6.679, 20.303], [9.64, 8.11, 23.736], [0.388, 6.52, 24.04], [4.198, 6.395, 20.054], [2.809, 4.882, 22.224], [6.943, 6.109, 15.97], [5.796, 1.821, 24.84], [5.132, 4.601, 20.159], [9.612, 3.62, 15.614], [8.666, 3.04, 24.54], [6.944, 6.409, 22.642], [10.432, 4.726, 19.946], [8.054, 0.95, 23.11], [6.238, 8.268, 18.404], [4.338, 5.018, 23.734], [0.043, 2.06, 16.014], [1.448, 4.821, 18.658], [0.226, 1.237, 22.117], [9.66, 6.925, 17.085], [3.494, 3.095, 23.903], [5.398, 8.398, 21.98], [8.719, 8.556, 19.443], [9.383, 6.442, 20.237], [5.567, 6.847, 24.016], [2.748, 1.226, 22.311], [1.702, 6.544, 22.471], [7.807, 3.122, 18.648], [3.82, 9.738, 16.957], [6.026, 4.373, 24.52], [6.769, 6.839, 20.592], [2.698, 10.199, 18.611], [6.455, 5.018, 18.68], [0.164, 8.213, 19.972], [6.856, 2.888, 23.6], [2.624, 4.984, 15.073], [3.7, 6.16, 13.751], [3.569, 8.928, 14.538], [2.495, 3.004, 18.39], [5.689, 2.124, 12.575], [3.966, 4.581, 18.155], [6.556, 1.342, 18.506], [9.143, 4.673, 18.25], [1.752, 6.423, 16.566], [7.734, 10.261, 18.764], [8.81, 0.364, 20.228], [9.67, 6.028, 14.542], [10.035, 7.723, 13.92], [3.239, 8.256, 18.908], [7.004, 1.727, 13.866], [4.897, 0.231, 13.038], [1.79, 3.212, 16.47], [7.788, 6.835, 18.96], [7.182, 3.608, 16.732], [1.26, 1.184, 18.178], [4.309, 4.087, 15.412], [7.726, 10.421, 14.384], [8.488, 8.514, 14.61], [4.791, 8.485, 15.995]]}, "structure_after_r2SCAN": {"cell_angstrom": [10.5, 10.5, 30.0], "elements": "Si Si O O Si O Si O Si Si O O O O O O Si O O Si O O Si O O O O O Si O O O O Si O O Si Si O O Si O Si Si O O Si Si O O O O O O Si O O O O O O O Si O O Si O Si Si O O Si O O O O O O Hf O Hf O O O Hf O O O O O O O Hf O O Hf O O O Hf O Hf Hf Hf Hf O Hf O Hf Hf O Hf O O O O O Hf O O Hf Hf O O Hf Hf O O O O O O O O O Hf Hf O O O Hf O Hf Hf Zr O O Zr Te O O O O Te O O Te O O O O Te O O O Te O Te", "tags": "010100001110000111011110010011111110011000011100010101100011100111101110222111122111211111221222111121221221211221212112212121111211122211211112111111111111111111111111", "positions_angstrom": [[4.026, 0.804, 6.129], [8.279, 3.943, 11.512], [7.85, 9.579, 5.283], [6.757, 7.289, 9.876], [6.425, 9.243, 6.041], [7.815, 1.216, 8.497], [9.622, 6.257, 5.958], [5.628, 2.714, 8.777], [4.425, 6.696, 12.347], [1.775, 3.24, 10.124], [1.352, 4.432, 13.527], [0.784, 2.546, 5.438], [5.471, 4.987, 5.49], [0.204, 5.222, 5.258], [9.85, 6.064, 7.577], [4.268, 7.13, 8.827], [6.972, 2.144, 9.551], [1.956, 10.042, 9.599], [6.724, 6.075, 7.55], [5.794, 6.452, 8.885], [9.595, 3.464, 12.311], [3.327, 3.779, 10.034], [0.59, 3.14, 12.89], [9.876, 7.841, 5.612], [8.093, 5.905, 5.449], [0.624, 8.33, 15.073], [2.8, 4.302, 5.378], [1.184, 4.244, 7.451], [7.285, 6.76, 11.318], [6.384, 1.371, 10.897], [1.724, 6.286, 8.865], [1.932, 2.026, 9.109], [6.895, 3.689, 12.305], [4.611, 3.928, 9.071], [5.606, 5.045, 9.664], [3.598, 0.368, 7.663], [8.024, 10.09, 8.407], [2.937, 6.83, 9.815], [6.048, 6.402, 12.294], [4.524, 2.376, 5.973], [1.084, 0.961, 5.742], [5.212, 10.276, 5.657], [9.383, 9.387, 5.853], [8.885, 9.419, 11.359], [0.628, 1.955, 13.985], [1.483, 2.684, 11.597], [1.238, 4.073, 5.839], [2.177, 0.593, 8.452], [4.113, 4.438, 7.63], [4.444, 8.314, 12.128], [6.049, 7.687, 5.642], [3.634, 6.057, 11.074], [2.629, 0.649, 5.261], [8.273, 9.655, 9.915], [0.544, 7.562, 16.502], [6.734, 9.429, 7.643], [9.28, 9.691, 7.458], [1.032, 0.646, 7.329], [8.079, 3.217, 10.054], [0.503, 4.283, 9.792], [2.081, 7.877, 10.713], [10.432, 10.447, 5.16], [4.257, 4.004, 6.073], [8.51, 10.484, 12.52], [8.345, 5.545, 11.226], [1.605, 9.364, 11.004], [0.004, 9.395, 11.281], [0.467, 5.274, 8.471], [3.856, 9.565, 12.958], [8.263, 7.982, 11.831], [2.418, 9.971, 12.268], [6.55, 6.152, 5.956], [5.418, 10.048, 23.815], [7.884, 8.629, 22.473], [2.869, 10.172, 23.928], [6.36, 3.234, 20.199], [1.047, 10.204, 20.065], [1.198, 3.064, 20.107], [8.624, 5.248, 16.054], [10.392, 10.2, 23.972], [9.72, 1.625, 23.619], [4.205, 6.932, 16.629], [0.103, 8.484, 21.874], [9.155, 3.244, 20.07], [9.487, 4.963, 23.486], [0.871, 8.536, 17.787], [9.151, 0.576, 15.338], [3.84, 10.376, 20.031], [3.669, 1.617, 18.247], [0.194, 5.024, 21.846], [2.98, 6.829, 23.856], [7.908, 4.777, 22.302], [4.978, 1.611, 19.882], [0.484, 3.288, 23.765], [8.353, 6.655, 23.946], [6.64, 10.233, 22.246], [6.332, 10.239, 20.12], [3.744, 3.225, 20.207], [5.366, 5.242, 21.888], [5.54, 4.977, 16.539], [5.448, 1.573, 22.01], [4.884, 8.523, 19.801], [4.123, 8.512, 23.367], [1.813, 3.284, 22.24], [2.731, 6.516, 18.336], [2.636, 8.538, 21.953], [1.525, 10.235, 22.322], [8.998, 1.706, 17.968], [4.175, 1.325, 23.619], [10.31, 1.574, 19.685], [1.344, 6.87, 20.111], [9.545, 8.304, 23.524], [0.293, 6.715, 23.828], [4.118, 6.584, 19.868], [2.714, 5.077, 22.012], [6.859, 6.204, 15.8], [5.701, 2.015, 24.627], [4.975, 4.759, 19.977], [9.539, 3.57, 15.56], [8.571, 3.235, 24.328], [6.849, 6.604, 22.429], [10.302, 4.899, 19.746], [7.959, 1.145, 22.898], [6.096, 8.354, 18.185], [4.243, 5.212, 23.521], [0.055, 2.056, 15.87], [1.346, 5.001, 18.505], [0.128, 1.412, 21.904], [9.631, 6.899, 16.78], [3.399, 3.289, 23.69], [5.303, 8.58, 21.785], [8.72, 8.745, 18.964], [9.286, 6.649, 19.99], [5.472, 7.041, 23.803], [2.653, 1.42, 22.098], [1.606, 6.739, 22.258], [7.636, 3.344, 18.568], [3.853, 9.913, 16.832], [5.931, 4.568, 24.307], [6.724, 7.124, 20.37], [2.603, 10.366, 18.402], [6.344, 5.139, 18.536], [0.06, 8.37, 19.736], [6.76, 3.082, 23.388], [2.584, 5.012, 14.943], [3.682, 6.225, 13.685], [3.577, 8.972, 14.473], [2.37, 3.191, 18.218], [5.72, 2.131, 12.576], [3.847, 4.732, 18.0], [6.388, 1.596, 18.361], [9.052, 4.76, 18.078], [1.734, 6.434, 16.372], [7.683, 10.626, 18.537], [8.688, 0.449, 20.147], [9.462, 5.937, 14.266], [9.998, 7.593, 13.685], [3.152, 8.446, 18.735], [7.037, 1.705, 13.846], [4.944, 0.241, 12.99], [1.753, 3.351, 16.296], [7.667, 7.102, 18.702], [7.082, 3.722, 16.595], [1.062, 1.353, 17.931], [4.276, 4.121, 15.283], [7.773, 10.39, 14.321], [8.551, 8.507, 14.434], [4.809, 8.606, 15.925]]}, "run_times": ["melt and quench of 2 cells with the learned potential PET-MAD, 64 runs (168 atoms): 2,189 to 7,628 s each on 4 vCPUs (AMD EPYC, Intel Xeon).", "r²SCAN relaxation, 128 runs (168 atoms): 124 to 956 s each on 16 vCPUs (AMD EPYC, Intel Xeon).", "HSE06 single point, 3 runs (168 atoms): 392 to 545 s each on 16 vCPUs (AMD EPYC)."]}